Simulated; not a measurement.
{"formula": "Sr2Cu(BO3)2", "space_group": "P2_1/c", "property": "relaxed structure and formation energy", "method": {"name": "r²SCAN", "program": "dft", "known_error": "On oxides and halides in our tests, it missed measured formation enthalpies by 0.07 eV per atom and volumes by 1% on average. Its competing phases and elements may have used any of our builds. Put on one zero, their energies agreed within 0.13 meV per atom in nine of ten, but about one magnetic run in fifty ended in another state."}, "notes": ["A learned potential took the relaxation's first steps, and DFT finished it. No distortion of lower symmetry was looked for, except any that an order of spins or orbitals brings, so the crystal may be unstable against one.", "The hull is built from a list of measured and predicted phases of these elements, in the same method. Most of those were relaxed by a learned potential and then loosely by DFT, which in a few left the potential's cell as it was.", "In our tests the cohesive energies of 22 transition metals missed by 0.4 eV per atom on average, and a compound carries its elements' errors in proportion.", "A label such as O1 counts that element's sites, in the structure's order.", "The formation energy is relative to fcc Sr (ferromagnetic in r²SCAN, unlike the real metal; the moments lower that metal by about 8 meV per Sr atom), fcc Cu, α-rhombohedral B and O₂ molecules.", "r²SCAN can choose the wrong magnetic order, or give one to a crystal that really has none."], "caution": "Some of these results are doubtful; see the notes after them.", "structure": {"cell": {"a": 5.727, "b": 8.822, "c": 6.011, "beta": 116.65}, "sites": [["Sr", "4e", 0.3287, 0.1047, 0.6614], ["Cu", "2a", 0, 0, 0], ["B", "4e", 0.1971, 0.7481, 0.3396], ["O", "4e", 0.0353, 0.1864, 0.1853], ["O", "4e", 0.2058, 0.5941, 0.8186], ["O", "4e", 0.4116, 0.6632, 0.3846]], "relaxed_in": "r²SCAN", "before_relaxation": {"source": "a measured one from the Crystallography Open Database", "space_group": "P2_1/c", "cell": {"a": 5.707, "b": 8.796, "c": 6.027, "beta": 116.98}, "sites": [["Sr", "4e", 0.3285, 0.1049, 0.6591], ["Cu", "2a", 0, 0, 0], ["B", "4e", 0.195, 0.7479, 0.3403], ["O", "4e", 0.0375, 0.1863, 0.185], ["O", "4e", 0.205, 0.5932, 0.8187], ["O", "4e", 0.4091, 0.6612, 0.3854]]}}, "values": {"formation_energy_eV_per_atom": -2.623, "energy_above_hull_meV_per_atom": 0, "cohesive_energy_eV_per_atom": 5.98, "band_gap_eV": 1.56, "gap_is_direct": false, "least_direct_gap_eV": 2.3, "density_g_per_cm3": 4.36, "volume_Å3_per_atom": 12.34, "magnetic_order": "ferromagnetic", "kind_of_order_is_decided_in_this_method": false, "net_moment_μB_per_formula_unit": 1.0, "dimensions_of_bonding": 3, "is_polar": false, "nearest_neighbours_Å": {"B–O": 1.36, "Cu–O": 1.93, "Sr–O": 2.51}, "neighbours": {"Sr": "8 O (7 at 2.51 to 2.69 and 1 at 3.12 Å) [1 more O at 3.68 Å]", "Cu": "4 O (2 at 1.93 and 2 at 1.95 Å) [CuO₄ square, angles 86 to 94°]", "B": "3 O (1 at 1.36, 1 at 1.38 and 1 at 1.40 Å)", "O1": "1 B at 1.38 Å, 1 Cu at 1.95 Å (B–O–Cu 115°) and 2 Sr at 2.54 and 2.69 Å", "O2": "1 B at 1.40 Å, 1 Cu at 1.93 Å (B–O–Cu 119°) and 3 Sr (1 at 2.55, 1 at 2.62 and 1 at 3.12 Å)", "O3": "1 B at 1.36 Å and 3 Sr (1 at 2.51, 1 at 2.62 and 1 at 2.65 Å)"}, "shortest_distances_of_other_pairs_Å": {"Sr–B": 3.01, "Sr–Cu": 3.46, "Sr–Sr": 3.8}, "lowest_mixture_of_other_formulas": [{"formula": "Sr3(BO3)2", "space_group": "R-3c", "share_of_atoms": 0.5, "formation_energy_eV_per_atom": -3.097, "structure_is_from": "the Materials Project"}, {"formula": "SrB2O4", "space_group": "P2_1/c", "share_of_atoms": 0.318, "formation_energy_eV_per_atom": -2.923, "structure_is_by_analogy": true}, {"formula": "CuO", "space_group": "C2/c", "share_of_atoms": 0.182, "formation_energy_eV_per_atom": -0.771, "structure_is_from": "the Materials Project"}], "energy_above_that_mixture_meV_per_atom": -4}, "measured": ["Measured at an unlisted temperature: a = 5.707 Å, b = 8.796 Å, c = 6.027 Å and β = 116.98° (Smith and Keszler, Journal of Solid State Chemistry, 1989; COD 1510650). The relaxed volume is 0.7% larger. In the measured cell, the relaxed fractional coordinates put every atom within 0.03 Å of its measured place.", "Measured: volume 12.26 Å³/atom (diffraction)."], "notes_on_the_results": {"notes": ["Another state ties with parallel spins, which are shown by convention.", "Through its 8 O, Sr shares edges with 5 Sr, 1 Cu and 2 B, and corners with 4 Sr, 3 Cu and 4 B. Through its 4 O, Cu shares edges with 2 Sr, and corners with 6 Sr and 4 B. Through its 3 O, B shares edges with 2 Sr, and corners with 4 Sr and 2 Cu.", "The SrB₂O₄ in the mixture lies 7 meV per atom below a measured form, which is in space group Pbcn (COD 2004652).", "Another structure of this formula, in space group Pnma, lies 13 meV per atom above the crystal.", "The relaxed crystal is itself among the listed phases, one from the Materials Project, and the Materials Project or the COD lists a sample in its space group.", "The magnetic order is undecided, since the lowest states are too close to rank with confidence.", "The gap depends on the order: in r²SCAN and on the same k-points, another state, with opposed spins and no net moment, has a gap that is 0.13 eV wider.", "The band gap runs from the top of the valence bands at the zone-boundary point k = (0.5, 0, 0) in the majority spin to the bottom of the conduction bands at Γ in the other. The least direct gap within one spin lies at the zone-boundary point k = (0.5, 0, 0). Here k is in the reciprocal axes of the conventional cell.", "Without a U, the gap in r²SCAN of a compound with moments on an open d shell can be several times too narrow."]}, "run_times": {"relaxation_and_ground_state": ["The learned potential PET-MAD, first guess at the structure, which DFT may not use (22 atoms): 15 s on 4 vCPUs (AMD EPYC).", "r²SCAN single point, 13 runs (spin-polarised): from 5 s (22 atoms, 48 k-points, light settings) to 28 s (44 atoms, 72 k-points) on 16 vCPUs (AMD EPYC), summing to 3.0 min.", "r²SCAN single point, 2 runs (22 atoms, 40 k-points, light settings): 11 s and 16 s (spin-polarised) on 4 vCPUs (AMD EPYC).", "r²SCAN relaxation (22 atoms, 48 k-points, spin-polarised, 7 steps): 18 s on 16 vCPUs (Intel Xeon).", "r²SCAN single point with band energies, 3 runs (22 atoms, 144 k-points, spin-polarised): from 21 s (bands at 28 k-points) to 41 s (bands at 109 k-points) on 16 vCPUs (AMD EPYC), summing to 84 s.", "Together these used 77 vCPU-minutes."]}}